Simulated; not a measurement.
{"step": "hfac* → CF2C(O)CHC(CF3)O* + F*", "abbreviations": {"hfac": "hexafluoroacetylacetonate, C5HO2F6"}, "face": "η₂-CuAl(001)", "about": "Part of a network of reactions for the thermal atomic layer deposition of CuAl on itself. The slab was cut from the crystal at rev-vdW-DF2's lattice (a = 12.064, b = 4.085, c = 6.914 Å), and is 11.3 Å thick, with its lowest 70% of atoms held and Al and Cu outermost. That cell is monoclinic, with β = 124.9°. In rev-vdW-DF2 it had the lowest surface energy of 43 endings of 6 low-index faces that aren't polar, each in its smallest cell, at chemical potentials midway between those of the film's equilibria with its two neighbouring solids. In rev-vdW-DF2's tests of this slab with Cl, CO and an adatom, a finer k-mesh than the energies' moved an energy of adsorption by up to 0.02 eV (1.6%), a wider cell (where the site was the same) by 0.01 eV (1.1%), and more held layers by 0.05 eV (3.6%), where the percentages are of those energies' mean size. The film is taken to be this form of the crystal, though it may grow in another, or be amorphous.", "method": "Plane-wave PAW DFT in our DFT code. rev-vdW-DF2 made the structures and vibrations, from starts that learned potentials proposed, and r²SCAN+rVV10, optB88-vdW and RPBE are single points on those structures. optB88-vdW is close kin to rev-vdW-DF2, so their agreement shows little, and RPBE has no dispersion, so it binds large fragments too weakly. A star marks what is adsorbed. Each fragment is alone in its cell on a clean face, where a film that grows is crowded and rough. Energies are electronic, with no zero-point energy unless they say so. The slab is Al72Cu66, with its lowest 96 atoms held, in a cell of 1.48 nm² by 30 Å, with a dipole correction. Its k-mesh is 2×2 shifted for structures and 3×3 shifted for energies, which are extrapolated from a Gaussian smearing of 0.2 eV. Each energy had a search for lower electronic states. rev-vdW-DF2's also tested for a magnet, and the other methods have spin only where it found one. Wavenumbers are with the slab held still, so by the reduced mass the stretch of a bond to one of its atoms is too low, by up to about half where that atom is much the lighter. Reactants and products are each at their lowest found, and apart, from runs that aren't among those timed here. Atoms count as bonded within 1.22 times the sum of their covalent radii plus 0.1 Å, and hollows of different stacking aren't told apart.", "search": "The learned potential PET-MAD began 18 scans and 40 guesses with the bonds half made, and refined the lowest, which it also tried at 24 other places. Another learned potential climbed from 32 copies of the lowest tops. DFT tried 3 of the lowest paths, and a lower one may exist. Moves between sites and conformers are taken to be faster than the step. One calculator jumped between all these structures, which is the likely cause of any warning on its trajectory's energy.", "known_errors": ["Against 15 barriers of small molecules on Ru, Rh, Ir and NiAl, derived from measurements (three are those of functionals that match molecular beams, one of them RPBE), the mean absolute error was 0.41 eV (46% of the mean size) in rev-vdW-DF2, 0.50 (55%) in r²SCAN+rVV10, 0.35 (39%) in optB88-vdW and 0.16 (18%) in RPBE. On average rev-vdW-DF2 put the 7 from the gas 0.56 eV (77%) too low, the 5 splittings on the surface 0.29 eV (31%) too low and the 3 recombinations 0.28 eV (22%) too high. In rev-vdW-DF2, 29 differences between them of over 0.2 eV (0.87 on average) were 58% off, and 86% had the right sign. So rev-vdW-DF2 missed our pass mark (0.2 eV and 25%, with differences under 50% off and 85% right in sign). RPBE met it. Trends between faces are barely tested. No measured case had a halogen, a precursor or a large ligand, or was on Mo or a silicide.", "A random 162 steps were searched again on PET-MAD alone, about three times as hard and from another seed. In rev-vdW-DF2 its top was over 0.1 eV lower (about 14% of a typical barrier) in 24, and that much higher in 11. Only 10 of the lower ones were converged saddles that lead to the products, and those were at most 0.5 eV lower.", "As a test of the program alone, VASP made r²SCAN+rVV10 single points on the same structures for 1099 steps of smaller fragments without spin. Its barriers differed from our DFT code's by a mean 0.004 eV (0.6% of their mean size), and by at most 0.03."], "outcome": "The top is a saddle that was converged on DFT's forces, with a negative curvature along its mode. DFT relaxations from its two sides gave the structures before and after it. Those could stop at 0.05 eV/Å, so either may be a shelf and no true minimum.", "top_above_the_reactants_eV": {"rev-vdW-DF2": 0.01, "r²SCAN+rVV10": -0.02, "optB88-vdW": -0.01, "RPBE": 0.06, "range": "0.08 eV, of values near zero (0.03 eV without RPBE)"}, "reaction_energy_eV": {"rev-vdW-DF2": -1.87, "r²SCAN+rVV10": -1.89, "optB88-vdW": -1.96, "RPBE": -2.03, "range": "0.16 eV, 8% of their mean size (0.09 eV without RPBE)", "signs": "agree"}, "rates": {"about": "By transition-state theory, at kT/h over the highest in free energy of the top and the two sides, with no tunnelling, diffusion or count of equivalent paths. Where two fragments meet, a constant is per site, and is to be multiplied by both coverages. The adsorbate's atoms vibrate harmonically on a rigid slab, with imaginary modes and those under 50 cm⁻¹ raised to that, which understates the entropy of what is loosely bound.", "°C": [200, 300, 400], "forward": {"rev-vdW-DF2_zero_point_change_to_the_top_eV": -0.03, "rev-vdW-DF2_prefactor_over_the_top_at_300_°C_per_s": "2.2e+12", "log10_rate_constant_per_s": {"rev-vdW-DF2": [12.6, 12.6, 12.6], "r²SCAN+rVV10": [12.9, 12.8, 12.8], "optB88-vdW": [12.7, 12.7, 12.7], "RPBE": [12.0, 12.1, 12.1], "range": [0.9, 0.7, 0.7], "range_without_RPBE": [0.3, 0.2, 0.2]}}, "backward": {"rev-vdW-DF2_zero_point_change_to_the_top_eV": 0.01, "rev-vdW-DF2_prefactor_over_the_top_at_300_°C_per_s": "6.4e+11", "log10_rate_constant_per_s": {"rev-vdW-DF2": [-8.3, -4.8, -2.3], "r²SCAN+rVV10": [-8.2, -4.7, -2.3], "optB88-vdW": [-9.0, -5.4, -2.9], "RPBE": [-10.5, -6.6, -3.9], "range": [2.3, 1.9, 1.6], "range_without_RPBE": [0.8, 0.7, 0.6]}}}, "in_rev-vdW-DF2": {"apart": {"hfac*": "O to 1 Al (×2); C to 1 Al", "F*": "F to 1 Al", "CF2C(O)CHC(CF3)O*": "O to 1 Al (×2); C to 1 Al"}, "along_the_path": {"before": {"eV_against_the_top_on_the_structures_mesh": -0.01, "parting_C7–F8_Å": 1.4, "bonded": "O to 1 Al (×2); C to 1 Al"}, "top": {"eV_against_the_top_on_the_structures_mesh": 0.0, "parting_C7–F8_Å": 1.57, "bonded": "O to 1 Al (×2); C to 1 Al; F to 1 Al"}, "after": {"eV_against_the_top_on_the_structures_mesh": -1.13, "parting_C7–F8_Å": 2.99, "bonded": "O to 1 Al (×2); F to 1 Al"}}, "at_the_top": {"bonds_to_the_slab_Å": {"O1–Al(s)": [1.78], "C5–Al(s)": [2.15], "O6–Al(s)": [1.76], "F8–Al(s)": [1.99]}, "own_bonds_Å": {"O1–C2": 1.34, "C2–C3": 1.36, "C3–C5": 1.5, "C5–O6": 1.4, "C5–C7": 1.5, "C7–F8": 1.57, "C7–F9": 1.33, "C7–F10": 1.32, "C2–C11": 1.52, "C11–F12": 1.35, "C11–F13": 1.35, "C11–F14": 1.38}, "bader_charge_e": -2.51, "bader_charges_e": {"O1": -1.34, "C2": 0.62, "C3": -0.05, "C5": 0.13, "O6": -1.3, "C7": 1.55, "F8": -0.71, "F9": -0.64, "F10": -0.62, "C11": 1.7, "F12": -0.64, "F13": -0.62, "F14": -0.65}, "work_function_eV": {"clean": 4.1, "with_it": 4.77}, "largest_move_of_a_slab_atom_Å": 0.41, "wavenumbers_cm-1": "49i 29 35 61 68 82 105 147 160 208 227 256 267 295 300 339 350 374 451 469 496 507 571 603 644 659 704 732 803 813 881 978 1023 1056 1108 1140 1179 1200 1247 1335 1594 3103", "structure_Å": "O1 0.00 0.00 1.94; C2 0.27 1.07 2.70; C3 -0.38 2.26 2.76; H4 0.04 3.01 3.44; C5 -1.60 2.65 2.00; O6 -2.45 1.58 1.72; C7 -2.37 3.67 2.80; F8 -3.46 4.38 1.92; F9 -1.66 4.71 3.22; F10 -3.13 3.22 3.78; C11 1.45 0.82 3.64; F12 1.77 1.89 4.40; F13 1.20 -0.22 4.47; F14 2.58 0.49 2.94; Al(s) 0.54 -0.19 0.26; Al(s) -0.78 3.54 0.22; Al(s) -2.83 0.84 0.17; Al(s) -4.15 4.55 0.07"}}, "notes": ["Whatever has over nine atoms other than H is in a wider cell than the rest. Each energy is taken against its own cell's clean slab."], "run_times": ["a search for a fragment's poses with the learned potential PET-MAD (152 atoms): 1,578 s on 16 vCPUs (AMD EPYC).", "a search for a step's saddles with the learned potential PET-MAD (152 atoms): 3,265 s on 16 vCPUs (Intel Xeon).", "rev-vdW-DF2 search for a saddle and its ends in our DFT code, with the learned potential PET-MAD choosing the steps (152 atoms): 2,196 s on 16 vCPUs (AMD EPYC).", "rev-vdW-DF2 relaxation of a slab in our DFT code (138 atoms): 83 s on 16 vCPUs (AMD EPYC).", "rev-vdW-DF2 single point on a slab in our DFT code, with a search for lower electronic states, 2 runs (138 atoms): 58 to 892 s each on 16 vCPUs (AMD EPYC, Intel Xeon).", "r²SCAN+rVV10 single point on a slab in our DFT code, with a search for lower electronic states, 2 runs (138 to 152 atoms): 311 to 353 s each on 16 vCPUs (AMD EPYC).", "optB88-vdW single point on a slab in our DFT code, with a search for lower electronic states, 2 runs (138 to 152 atoms): 148 to 238 s each on 16 vCPUs (AMD EPYC, Intel Xeon).", "RPBE single point on a slab in our DFT code, with a search for lower electronic states, 2 runs (138 to 152 atoms): 88 to 166 s each on 16 vCPUs (AMD EPYC, Intel Xeon).", "searches for saddles and their ends with a learned potential, and not DFT (152 atoms): 26 s on one shared H100.", "a run of our DFT code that needed more memory (152 atoms): 952 s on 16 vCPUs (Intel Xeon).", "rev-vdW-DF2 single point on a slab in our DFT code, with a search for lower electronic states (152 atoms): 536 s on 32 vCPUs (AMD EPYC).", "rev-vdW-DF2 force constants of an adsorbate by finite differences in our DFT code, 3 runs (152 atoms): 896 to 3,221 s each on 16 vCPUs (AMD EPYC, Intel Xeon)."]}